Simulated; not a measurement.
{"formula": "CaUSi2O7", "space_group": "C2", "property": "relaxed structure and formation energy", "method": {"name": "r²SCAN+U (U = 1 eV on uranium)", "program": "dft", "known_error": "On oxides and halides of Ce and uranium in our tests, it missed measured formation enthalpies by 0.04 eV per atom on average."}, "notes": ["A learned potential took the relaxation's first steps, and DFT finished it. No distortion of lower symmetry was looked for, except any that an order of spins or orbitals brings, so the crystal may be unstable against one.", "The values with spin–orbit coupling rest on a further run, with no atom moved and the spins started along c. All the others leave it out.", "The hull is built from a list of measured and predicted phases of these elements, in the same method. Most of those were relaxed by a learned potential and then loosely by DFT, which in a few left the potential's cell as it was.", "The energies of the metals with a U, and of O₂, F₂ and Cl₂, each have a shift that is fitted to measured formation enthalpies.", "A label such as O1 counts that element's sites, in the structure's order.", "Our list of phases has no other structure of this formula, so none was compared.", "The moments on uranium are the spins alone, without the orbital moment, which opposes the spin and is usually as large or larger. The real moments on uranium, and their order, may be quite different, or they may vanish.", "Uranium has no stable isotope, so this crystal is radioactive.", "The formation energy isn't corrected for spin–orbit coupling.", "In our tests on UO₂, CeO₂ and CeF₃, the gap in r²SCAN+U was about 1 to 3 eV too narrow (against the measured gaps in Chen and Kaltsoyannis, J. Phys. Chem. C 126, 11426, 2022; Lukens et al., Chemical Science, 2023; and Itoh et al., Journal of Luminescence, 2009).", "With spin–orbit coupling a gap in r²SCAN+U is usually too narrow, so it needn't be nearer the real one than the gap without.", "r²SCAN+U can choose the wrong magnetic order, or give one to a crystal that really has none."], "caution": "Some of these results are doubtful; see the notes after them.", "structure": {"cell": {"a": 7.025, "b": 9.101, "c": 4.751, "beta": 101.86}, "sites": [["Ca", "2a", 0, 0, 0], ["U", "2a", 0, 0.6111, 0], ["Si", "4c", 0.2131, 0.2997, 0.4144], ["O", "2b", 0, 0.2882, 0.5], ["O", "4c", 0.1269, 0.7998, 0.2848], ["O", "4c", 0.222, 0.4503, 0.2304], ["O", "4c", 0.2426, 0.1567, 0.2223]], "relaxed_in": "r²SCAN+U (U = 1 eV on uranium)", "before_relaxation": {"source": "a calculated one from the Alexandria database", "space_group": "C2", "cell": {"a": 7.061, "b": 9.145, "c": 4.82, "beta": 101.87}, "sites": [["Ca", "2a", 0, 0, 0], ["U", "2a", 0, 0.6136, 0], ["Si", "4c", 0.2121, 0.298, 0.414], ["O", "2b", 0, 0.2763, 0.5], ["O", "4c", 0.1271, 0.7999, 0.286], ["O", "4c", 0.215, 0.4508, 0.2332], ["O", "4c", 0.2456, 0.1563, 0.2192]]}}, "values": {"formation_energy_eV_per_atom": -3.364, "energy_above_hull_meV_per_atom": 27, "band_gap_eV": 2.03, "gap_is_direct": false, "least_direct_gap_eV": 2.11, "density_g_per_cm3": 4.99, "volume_Å3_per_atom": 13.51, "magnetic_order": "ferromagnetic", "kind_of_order_is_decided_in_this_method": false, "net_moment_μB_per_formula_unit": 2.0, "band_gap_with_spin_orbit_eV": 1.84, "dimensions_of_bonding": 3, "is_polar": true, "nearest_neighbours_Å": {"Si–O": 1.63, "U–O": 2.25, "Ca–O": 2.31}, "neighbours": {"Ca": "6 O (2 at 2.31, 2 at 2.33 and 2 at 2.47 Å)", "U": "6 O (4 at 2.25 and 2 at 2.31 Å)", "Si": "4 O at 1.63 Å [SiO₄ tetrahedron]", "O1": "2 Si at 1.63 Å (173° apart)", "O2, O3 and O4": "1 Si at 1.63 Å, 1 U at 2.25 to 2.31 Å and 1 Ca at 2.31 to 2.47 Å"}, "shortest_distances_of_other_pairs_Å": {"Si–Si": 3.26, "Ca–Si": 3.51, "U–Si": 3.53, "Ca–U": 3.54}, "lowest_mixture_of_other_formulas": [{"formula": "USiO4", "space_group": "I4_1/amd", "share_of_atoms": 0.545, "formation_energy_eV_per_atom": -3.413, "structure_is_from": "the Materials Project"}, {"formula": "CaSiO3", "space_group": "P-1", "share_of_atoms": 0.455, "formation_energy_eV_per_atom": -3.365, "structure_is_from": "the Materials Project"}], "energy_above_that_mixture_meV_per_atom": 27}, "notes_on_the_results": {"notes": ["Another state ties with parallel spins, which are shown by convention.", "The lowest orders that were compared lie within 1 meV per magnetic atom of each other, so in this method the crystal would order only below about 10 K, if at all, unless other pairs of spins couple more strongly.", "Through its 6 O, Ca shares edges with 3 U, and corners with 6 Si. Through its 6 O, U shares edges with 3 Ca, and corners with 6 Si. Through its 4 O, Si shares corners with 3 Ca, 3 U and 1 Si (Si–O–Si 173°).", "The formation energy is relative to fcc Ca, uranium's fitted energy, diamond Si and O₂'s fitted energy.", "The magnetic order is undecided, since the lowest states are too close to rank with confidence.", "The gap depends on the order: in r²SCAN+U and on the same k-points, another state, with opposed spins and no net moment, has a gap that is 0.12 eV wider.", "Occupations of the f shells' natural orbitals, out of 1 for each spin, with U = 1 eV on uranium: U, majority 1.00, 0.99, 0.12, 0.11, 0.07, 0.05, 0.03 and minority 0.09 × 2, 0.07, 0.05, 0.03 × 2, 0.01. These 5f orbitals are found without spin–orbit coupling, which would mix them, so the real states are combinations of them.", "The electrons with a U may settle in several states, and this is the lowest that a search found in this cell.", "The band gap is indirect, from the zone-boundary point k = (0, 1, 0.5) to the zone-boundary point k = (0.5, 0.5, 0). Both edges of the gap belong to the majority spin. The least direct gap within one spin lies at the zone-boundary point k = (0.5, 0.5, 0). Here k is in the reciprocal axes of the conventional cell."]}, "run_times": {"relaxation_and_ground_state": ["The learned potential PET-OMat, first guess at the structure, which DFT may not use (11 atoms): 8 s on 4 vCPUs (AMD EPYC).", "r²SCAN+U single point, 12 runs: from 16 s (11 atoms, 48 k-points, light settings) to 1.7 min (11 atoms, 75 k-points, spin-polarised) on 4 vCPUs (Intel Xeon), summing to 8.3 min.", "r²SCAN+U single point, 4 runs (spin-polarised): from 12 s (22 atoms, 24 k-points, light settings) to 77 s (22 atoms, 144 k-points) on 16 vCPUs (Intel Xeon), summing to 2.8 min.", "r²SCAN+U search for the lowest filling of the orbitals, 2 runs (11 atoms, 3×3×3 k-mesh, spin-polarised, light settings): 31 to 70 s each on 4 vCPUs (Intel Xeon).", "r²SCAN+U relaxation (11 atoms, 75 k-points, spin-polarised, 9 steps): 2.0 min on 16 vCPUs (Intel Xeon).", "r²SCAN+U single point with band energies, 2 runs (11 atoms, 288 k-points, spin-polarised): 42 s (bands at 59 k-points) and 52 s (bands at 146 k-points) on 16 vCPUs (Intel Xeon).", "r²SCAN+U single point with band energies (11 atoms, 48 k-points, bands at 16 k-points, spin-polarised): 47 s on 4 vCPUs (Intel Xeon).", "r²SCAN+U+SOC single point with band energies, 2 runs (11 atoms, 48 k-points): 66 s (bands at 16 k-points) and 5.4 min (with a search for the band edges over many further k-points) on 16 vCPUs (Intel Xeon).", "Together these used 4.1 vCPU-hours."]}}